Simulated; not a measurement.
{"formula": "Li2NbO3", "space_group": "Immm", "property": "electric field gradients and quadrupole couplings", "method": {"name": "r²SCAN", "program": "dft", "known_error": "In our tests on 74 crystals, 83 quadrupole couplings of various elements lay typically 10% from the measured ones, and within 25% four times in five, though small ones can be far off."}, "notes": ["The gradients are for atoms at rest. Vzz is the tensor's principal value of largest size. A coupling is the size of eQVzz/h, for the isotope's tabulated quadrupole moment Q (Stone, IAEA, INDC(NDS)-0833, 2021). A site's number counts its element's sites in the structure's order."], "caution": "Some of these results are doubtful; see the notes after them.", "structure": {"cell": {"a": 2.883, "b": 4.006, "c": 9.5}, "sites": [["Li", "4i", 0, 0, 0.3106], ["Nb", "2a", 0, 0, 0], ["O", "2d", 0.5, 0, 0.5], ["O", "4j", 0.5, 0, 0.1604]], "relaxed_in": "r²SCAN", "starting_structure": "a calculated one from the Alexandria database"}, "values": {"sites": {"Li": {"Vzz_1e21_V_per_m2": -0.1, "asymmetry": 0.01, "isotope": "7Li", "quadrupole_coupling_size_MHz": 0.097, "highest_NQR_line_MHz": 0.048}, "Nb": {"Vzz_1e21_V_per_m2": -2.87, "asymmetry": 0.7, "Vzz_axis": "along c", "isotope": "93Nb", "quadrupole_coupling_size_MHz": 22.2, "highest_NQR_line_MHz": 3.55}, "O1": {"Vzz_1e21_V_per_m2": 0.87, "asymmetry": 0.99, "isotope": "17O", "quadrupole_coupling_size_MHz": 0.536, "highest_NQR_line_MHz": 0.142}, "O2": {"Vzz_1e21_V_per_m2": 0.97, "asymmetry": 0.99, "isotope": "17O", "quadrupole_coupling_size_MHz": 0.599, "highest_NQR_line_MHz": 0.159}}}, "ground_state": {"method": "r²SCAN", "program": "dft", "energy_above_hull_meV_per_atom": 82, "magnetic_order": "none"}, "notes_on_the_results": {"notes": ["By Löwdin's projections, Nb's d orbitals hold 3.40 electrons, and dxy + dx²−y² − (dxz + dyz)/2 − dz² is −0.19, with z along the axis of Vzz. These counts move charge from anions to cations, so they compare only between sites with like neighbours, and to about 0.03 electron. A positive imbalance makes Vzz more positive, but uneven p orbitals, which aren't counted, often outweigh it.", "At Li, O1 and O2, a coarser mesh of k-points may change the gradient by up to a quarter, or by 0.04 × 10²¹ V/m² where it is small.", "Where the asymmetry is near 1, Vzz's sign and axis say little."]}, "run_times": {"this_property": ["r²SCAN single point with electric field gradients, 2 runs (6 atoms): 5 s (3,888 k-points) and 9 s (8,232 k-points) on 16 vCPUs (AMD EPYC).", "r²SCAN single point (6 atoms, 1,728 k-points): 11 s on 4 vCPUs (AMD EPYC).", "Together these used 4.5 vCPU-minutes."]}}